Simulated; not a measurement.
{"formula": "ScHfZnAl", "space_group": "F-43m", "property": "relaxed structure and formation energy", "method": {"name": "r²SCAN", "program": "dft", "known_error": "On alloys and other crystals with few anions or none in our tests, it missed measured formation enthalpies by 0.05 eV per atom and volumes by 1.5% on average. Its competing phases and elements may have used any of our builds. Put on one zero, their energies agreed within 0.13 meV per atom in nine of ten, but about one magnetic run in fifty ended in another state."}, "notes": ["A learned potential took the relaxation's first steps, and DFT finished it. No distortion of lower symmetry was looked for, except any that an order of spins or orbitals brings, so the crystal may be unstable against one.", "The values with spin–orbit coupling rest on a further run, with no atom moved. All the others leave it out.", "The hull is built from a list of measured and predicted phases of these elements, in the same method. Most of those were relaxed by a learned potential and then loosely by DFT, which in a few left the potential's cell as it was.", "In our tests the cohesive energies of 22 transition metals missed by 0.4 eV per atom on average, and a compound carries its elements' errors in proportion.", "The states at the Fermi level are averaged over about 0.1 eV.", "The formation energy is relative to hcp Sc (ferromagnetic in r²SCAN, unlike the real metal; the moments lower that metal by about 40 meV per Sc atom), hcp Hf, hcp Zn and fcc Al.", "Our list of phases has no other structure of this formula, so none was compared."], "values": {"formation_energy_eV_per_atom": -0.334, "energy_above_hull_meV_per_atom": 107, "cohesive_energy_eV_per_atom": 4.2, "band_gap_eV": 0.0, "states_at_fermi_level_per_eV_per_atom": 0.45, "unenhanced_sommerfeld_coefficient_mJ_per_K2_per_mol_of_atoms": 1.06, "density_g_per_cm3": 7.13, "volume_Å3_per_atom": 18.39, "magnetic_order": "none", "formation_energy_with_spin_orbit_eV_per_atom": -0.332, "band_gap_with_spin_orbit_eV": 0.0, "states_at_fermi_level_with_spin_orbit_per_eV_per_atom": 0.44, "dimensions_of_bonding": 3, "is_polar": false, "nearest_neighbours_Å": {"Hf–Zn": 2.88, "Sc–Al": 2.88, "Sc–Zn": 2.88}, "neighbours": {"Sc": "4 Zn at 2.88 Å, 4 Al at 2.88 Å and 6 Hf at 3.33 Å", "Hf": "4 Zn at 2.88 Å, 4 Al at 2.88 Å and 6 Sc at 3.33 Å", "Zn": "4 Hf at 2.88 Å, 4 Sc at 2.88 Å and 6 Al at 3.33 Å", "Al": "4 Sc at 2.88 Å, 4 Hf at 2.88 Å and 6 Zn at 3.33 Å"}, "lowest_mixture_of_other_formulas": [{"formula": "ScZn", "space_group": "Pm-3m", "share_of_atoms": 0.5, "formation_energy_eV_per_atom": -0.407, "structure_is_from": "the Materials Project"}, {"formula": "Hf6Al7", "space_group": "R-3m", "share_of_atoms": 0.325, "formation_energy_eV_per_atom": -0.489, "structure_is_from": "Alexandria"}, {"formula": "Hf4Al3", "space_group": "P6/mmm", "share_of_atoms": 0.175, "formation_energy_eV_per_atom": -0.446, "structure_is_from": "the Materials Project"}], "energy_above_that_mixture_meV_per_atom": 107}, "structure": {"cell": {"a": 6.652}, "sites": [["Sc", "4a", 0, 0, 0], ["Hf", "4b", 0.5, 0.5, 0.5], ["Zn", "4c", 0.25, 0.25, 0.25], ["Al", "4d", 0.75, 0.75, 0.75]], "relaxed_in": "r²SCAN", "before_relaxation": {"source": "a calculated one from the Alexandria database", "space_group": "F-43m", "cell": {"a": 6.687}, "sites": [["Sc", "4a", 0, 0, 0], ["Hf", "4b", 0.5, 0.5, 0.5], ["Zn", "4c", 0.25, 0.25, 0.25], ["Al", "4d", 0.75, 0.75, 0.75]]}}, "notes_on_the_results": {"notes": ["No lower state came from starting with parallel or opposed spins."]}, "run_times": {"relaxation_and_ground_state": ["The learned potential PET-MAD, first guess at the structure, which DFT may not use (4 atoms): 10 s on 4 vCPUs (Intel Xeon).", "r²SCAN single point, 8 runs: from 6 s (4 atoms, 5×5×5 k-mesh, spin-polarised) to 19 s (8 atoms, 216 k-points, spin-polarised, light settings) on 4 vCPUs (Intel Xeon), summing to 84 s.", "r²SCAN relaxation, 2 runs (4 atoms, 4 steps): 9 s (8×8×8 k-mesh) and 23 s (14×14×14 k-mesh) on 4 vCPUs (Intel Xeon).", "r²SCAN single point with band energies (4 atoms, 9×9×9 k-mesh, bands at 108 k-points): 12 s on 4 vCPUs (Intel Xeon).", "r²SCAN single point with density of states (4 atoms, 12×12×12 k-mesh): 16 s on 4 vCPUs (Intel Xeon).", "r²SCAN+SOC single point with density of states (4 atoms, 12×12×12 k-mesh): 12 s on 16 vCPUs (Intel Xeon).", "Together these used 13 vCPU-minutes."]}}